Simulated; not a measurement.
{"formula": "Nb4Mo2Al3C3", "space_group": "C2/c", "property": "electric field gradients and quadrupole couplings", "method": {"name": "r²SCAN", "program": "dft", "known_error": "In our tests on 74 crystals, 83 quadrupole couplings of various elements lay typically 10% from the measured ones, and within 25% four times in five, though small ones can be far off."}, "notes": ["The gradients are for atoms at rest. Vzz is the tensor's principal value of largest size. A coupling is the size of eQVzz/h, for the isotope's tabulated quadrupole moment Q (Stone, IAEA, INDC(NDS)-0833, 2021). A site's number counts its element's sites in the structure's order."], "structure": {"cell": {"a": 9.252, "b": 5.339, "c": 14.011, "beta": 102.76}, "sites": [["Nb", "8f", 0.1139, 0.084, 0.0914], ["Nb", "8f", 0.2198, 0.0831, 0.4085], ["Mo", "8f", 0.0544, 0.417, 0.9148], ["Al", "4e", 0, 0.8901, 0.25], ["Al", "8f", 0.1531, 0.4306, 0.2501], ["C", "4c", 0.25, 0.25, 0], ["C", "8f", 0.0838, 0.2483, 0.5]], "relaxed_in": "r²SCAN", "starting_structure": "a calculated one from the Open Quantum Materials Database"}, "values": {"sites": {"Nb1": {"Vzz_1e21_V_per_m2": 4.76, "asymmetry": 0.1, "isotope": "93Nb", "quadrupole_coupling_size_MHz": 36.8, "highest_NQR_line_MHz": 6.13}, "Nb2": {"Vzz_1e21_V_per_m2": 4.75, "asymmetry": 0.13, "isotope": "93Nb", "quadrupole_coupling_size_MHz": 36.8, "highest_NQR_line_MHz": 6.12}, "Mo": {"Vzz_1e21_V_per_m2": -1.01, "asymmetry": 0.04, "isotope": "95Mo", "quadrupole_coupling_size_MHz": 0.536, "highest_NQR_line_MHz": 0.161}, "Al1": {"Vzz_1e21_V_per_m2": -3.96, "asymmetry": 0.28, "Vzz_axis": "at 36° to its shortest bond (to Mo)", "isotope": "27Al", "quadrupole_coupling_size_MHz": 14.0, "highest_NQR_line_MHz": 4.15}, "Al2": {"Vzz_1e21_V_per_m2": -4.01, "asymmetry": 0.29, "Vzz_axis": "at 36° to its shortest bond (to Mo)", "isotope": "27Al", "quadrupole_coupling_size_MHz": 14.2, "highest_NQR_line_MHz": 4.19}, "C1": {"Vzz_1e21_V_per_m2": 0.14, "asymmetry": 0.32}, "C2": {"Vzz_1e21_V_per_m2": 0.15, "asymmetry": 0.38}}}, "ground_state": {"method": "r²SCAN", "program": "dft", "energy_above_hull_meV_per_atom": 78, "magnetic_order": "none"}, "notes_on_the_results": {"notes": ["By Löwdin's projections, Al1's p orbital along the axis of Vzz holds 0.93 electrons, and the two across it 0.66 each on average; Al2's p orbital along the axis of Vzz holds 0.93 electrons, and the two across it 0.66 each on average. These counts move charge from anions to cations, so they compare only between sites with like neighbours, and to about 0.03 electron. In our tests such counts followed large changes of a gradient, but not always those of about 10%.", "At Nb1, Nb2, Mo, C1 and C2, a coarser mesh of k-points may change the gradient by up to a quarter, or by 0.04 × 10²¹ V/m² where it is small."]}, "run_times": {"this_property": ["r²SCAN single point with electric field gradients, 2 runs (24 atoms): 33 s (288 k-points) and 42 s (576 k-points) on 16 vCPUs (Intel Xeon).", "r²SCAN single point (24 atoms, 288 k-points): 16 s on 16 vCPUs (AMD EPYC).", "Together these used 24 vCPU-minutes."]}}